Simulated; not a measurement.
{"formula": "Ca3Ga2Sb4", "space_group": "C2/c", "property": "refractive index and optical absorption", "method": {"name": "r²SCAN+rVV10 by independent particles, moved to HSE06's gap, without excitons, local fields, phonons or spin–orbit coupling", "program": "dft", "known_error": "In our tests on 54 crystals with direct gaps over 1.2 eV, it missed the refractive index measured below the gap by 3% on average, while Abbe numbers were about a quarter too high, and absorption near the edge was often only half the measured."}, "caution": "Some of these results are doubtful; see the notes after them.", "values": {"refractive_index_at_long_wavelengths": 3.54, "electronic_permittivity": 12.6, "refractive_index_at_589_nm": 4.65, "refractive_index_at_589_nm_by_polarisation": {"at 38° from c": 4.01, "at 35° from a": 4.73, "along b": 5.13}, "birefringence_at_long_wavelengths": 0.285, "birefringence_at_589_nm": 1.127, "abbe_number": null, "onset_of_direct_absorption_at_1_per_μm_eV": 1.28, "onset_above_band_gap_eV": 0.99, "onset_of_direct_absorption_at_10_per_μm_eV": 1.82, "direct_absorption_at_589_nm_per_μm": 17, "efficiency_of_an_ideal_solar_cell_0.5_μm_thick_by_direct_absorption_percent": 2.6}, "structure": {"cell": {"a": 13.793, "b": 10.896, "c": 7.017, "beta": 92.96}, "sites": [["Ca", "4e", 0, 0.1046, 0.25], ["Ca", "8f", 0.1231, 0.3779, 0.9978], ["Ga", "8f", 0.2039, 0.1184, 0.5896], ["Sb", "8f", 0.1107, 0.3295, 0.4874], ["Sb", "8f", 0.1492, 0.0939, 0.9403]], "relaxed_in": "r²SCAN+rVV10", "starting_structure": "a guess, made by putting other elements into another crystal's structure, and relaxing or resizing it with learned potentials"}, "ground_state": {"method": "r²SCAN+rVV10", "program": "dft", "energy_above_hull_meV_per_atom": 50, "magnetic_order": "none"}, "notes_on_the_results": {"notes": ["Every transition is moved up by 0.21 eV, which makes the least direct gap 0.38 eV, as in HSE06. The band gap in HSE06 is 0.29 eV, and without phonons nothing is absorbed between the two.", "The transition across r²SCAN+rVV10's least direct gap, at Γ, is forbidden or nearly so: its Kane energy 2|p|²/m is under 0.01 eV. The first transition at that point whose mean Kane energy is 1 eV or more lies 1.27 eV higher.", "Direct absorption that is under 1 per μm, but can still matter in a thick piece, begins at the least direct gap of 0.38 eV.", "Some polarisation reaches 1 per μm at 1.17 eV, and at 1.34 eV all of them do, a spread of 0.17 eV. The first polarisation lies along b and the last at 23° from c, 90° apart.", "Up to 7 eV, the mean ε₂, smoothed by 0.1 eV, has a peak of 18 at 2.8 eV.", "Light of 589 nm lies above the direct gap, so the index there is the real part of a complex one, which we haven't tested and which can change fast with the wavelength. The mean index rises by 0.0394 from 656 to 486 nm, for an Abbe number of 93.0, which doesn't count, since the crystal absorbs at or near those wavelengths.", "Sunlight (AM1.5G) offers 69.0 mA/cm² above the band gap of 0.29 eV, of which a film 500 nm thick on a mirror, with no reflection at its front, absorbs 45.2 by direct transitions. With only the radiative loss of a perfect absorber with that gap, a film's efficiency would be 2.6%. That is as uncertain as the absorption near the edge.", "The shift exceeds the gap that it corrects, so the strength of the absorption near the edge is uncertain. If p, d or f levels of Sb form a band edge, spin–orbit coupling mixes them, which can brighten a weak or forbidden transition, though not one that parity forbids, and can shrink the spread between polarisations.", "Spin–orbit coupling, which is left out, narrows the least direct gap by 0.09 eV, and may move the onsets by as much. A solar cell's efficiency could be far from this one.", "Spin–orbit coupling may invert these bands, which would make this spectrum's edge false.", "The onsets share the error of HSE06's gap. In our tests on 27 semiconductors to which it gave under 1 eV, HSE06 missed the measured gap by 0.2 eV on average.", "The remaining notes are on the crystal's structure and ground state.", "In r²SCAN+rVV10, a gap as narrow as this crystal's is often half the real one, or less."]}, "run_times": {"this_property": ["HSE06 single point with band energies, 3 runs (18 atoms, 36 k-points): from 41 s (bands at 5 k-points) to 48 s (bands at 6 k-points) on 32 vCPUs (Intel Xeon), summing to 2.3 min.", "r²SCAN+rVV10 single point with independent-particle optics (18 atoms, 64 k-points, 239 bands, k·p interpolation between the k-points): 1.7 min on 16 vCPUs (Intel Xeon).", "r²SCAN+rVV10 single point with independent-particle optics (18 atoms, 64 k-points, 1 k-point for the optics, 54 empty bands): 41 s on 16 vCPUs (Intel Xeon).", "Together these used 1.8 vCPU-hours."]}}